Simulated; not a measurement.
{"formula": "Ti2TaFe3", "space_group": "P4/mmm", "property": "optical response and colour of a metal", "method": {"name": "r²SCAN", "program": "dft", "known_error": "In our tests on 21 metals, its reflectance near 633 nm missed the measured one by 4 percentage points in the median, but by 19 to 28 in copper, TiN and AuAl₂, and in an earlier test by 38 in VN."}, "notes": ["The spectrum is that of independent particles, without local fields or spin–orbit coupling. The free electrons' damping isn't calculated, but taken as 0.1 eV. The transitions between bands are smeared by 0.1 eV, and their lifetimes, which would smooth peaks and dips, are left out.", "A reflectance is a flat surface's at normal incidence, and the colour is that of its mirror reflection in daylight. They and ε are means over polarisations. The film is free-standing and has that mean ε, and the sunlight is AM1.5G. The sphere is far smaller than the wavelength, and a value for a range is a mean over photon energy. The dip is the lowest clear local minimum from 390 to 750 nm, and its place is only rough.", "These are the figures of the magnetic order that is given, and can change much with that order. The plasma energy and colour can be far off if the moments are false.", "The lowest plasmon is taken as the first energy at which ε₁ rises through zero with an ε₂ under 2, or under 5 if that zero is sharp. The strongest peak of energy loss can lie far higher. Over 8 eV ε₁ often grazes zero, so the plasmon can be many eV wide, and another zero could have counted. Its energy hasn't been tested against measurement.", "The remaining notes are on the crystal's structure and ground state.", "r²SCAN puts the magnetic metals Cr, Fe and Co too low in energy beside many of their compounds, so one that has been made can seem unstable, most of all where that element is among its competing phases.", "r²SCAN can give a metal moments that are too large, or that the real one lacks, and can choose the wrong order."], "caution": "The crystal's structure or ground state is in some doubt; see the notes after the results.", "structure": {"cell": {"a": 3.02, "c": 8.897}, "sites": [["Ti", "2g", 0, 0, 0.3373], ["Ta", "1a", 0, 0, 0], ["Fe", "1d", 0.5, 0.5, 0.5], ["Fe", "2h", 0.5, 0.5, 0.1673]], "relaxed_in": "r²SCAN", "starting_structure": "a calculated one from the Alexandria database"}, "values": {"unscreened_plasma_energy_of_free_electrons_eV": 3.6, "least_unscreened_plasma_energy_over_polarisations_eV": 1.88, "polarisation_of_plasmon_and_onset": "across c", "lowest_plasmon_eV": 16.32, "interband_onset_eV": null, "reflectance_percent": {"450 nm": 54, "550 nm": 54, "633 nm": 56, "650 nm": 56}, "permittivity_at_633_nm": {"ε1": 7.4, "ε2": 29}, "dip_in_reflectance": {"wavelength_nm": 440, "reflectance_percent": 53}, "interband_ε2": {"0.5 eV": 56, "0.75 eV": 36, "1 eV": 30, "1.25 eV": 29, "1.5 eV": 27, "2 eV": 28, "3 eV": 24, "5 eV": 14}, "colour_CIELAB": {"L*": 79, "a*": 1, "b*": 1, "C*": 1}, "sunlight_absorbed_by_an_opaque_piece_percent": 43, "daylight_through_a_10_nm_film_percent": 16, "width_of_hyperbolic_range_eV": 0.0, "absorption_of_a_small_sphere_in_water_um2_per_um3": {"400 to 700 nm": 9.3, "700 to 1350 nm": 4.2}, "mean_interband_ε2_from_800_to_2500_nm": 33}, "ground_state": {"method": "r²SCAN", "program": "dft", "energy_above_hull_meV_per_atom": 31, "magnetic_order": "antiferromagnetic", "kind_of_order_is_decided_in_this_method": false}, "notes_on_the_results": {"notes": ["The free electrons' plasma energy is 3.60 eV (4.2 across c and 1.9 along c). The plasmon is given for light polarised across c, where the crystal conducts best. That polarisation's ε₁ first rises through zero at 0.92 eV, but with an ε₂ of 29 that is too damped to count as a plasmon. The lowest zero that is sharp, or has little loss, is the plasmon at 16.32 eV.", "For light polarised across c, the ε₂ of the transitions between bands is already over 1 at 0.3 eV, the lowest energy that is looked at, so no onset is given. A clear window, in which it stays under 1 just above the plasmon, is looked for only where the plasmon lies under 5 eV.", "At 633 nm, depending on the polarisation, it reflects 54% across c and 61% along c, a contrast of 7 points.", "The absorption of a small sphere of it in water has no strong, clear peak between 0.5 and 5 eV, but rises to 37 μm² per μm³ by 5 eV. The sphere's plasmon needs ε₁ near −3.5 and a small ε₂.", "From 0.3 eV, the lowest energy that is looked at, to 0.92 eV, ε₁ is negative for one polarisation and positive for another. But to count as hyperbolic it has to be larger in size than ε₂ in both, and no such range is 0.05 eV wide. Within that stretch it comes nearest at 0.32 eV, where ε is −156 + 126i across c and 50 + 109i along c.", "The remaining notes are on the crystal's structure and ground state.", "The magnetic order is undecided, since the lowest states are too close to rank with confidence."]}, "run_times": {"this_property": ["r²SCAN single point with independent-particle optics (12 atoms, 512 k-points, 128-point k-mesh for the optics, 199 bands, k·p interpolation between the k-points, spin-polarised): 90 s on 16 vCPUs (AMD EPYC)."]}}